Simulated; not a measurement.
{"formula": "Nd3Pt2", "space_group": "R-3", "property": "orbital make-up of the electronic states", "method": {"name": "r²SCAN, with Löwdin's projections of the states", "program": "our DFT code", "known_error": "In our tests on 61 crystals, our DFT code and VASP agreed within 0.05 eV on a centre and 1 point on a share nine times in ten, but another choice of orbitals often changes a share by 10 to 60% of itself, and typically moves a centre by 0.1 eV, or by 0.3 for an early metal's d and 0.7 for a metal's p."}, "notes": ["Our DFT code projects the states on free atoms' orbitals, made orthogonal by Löwdin's method, and our own script averages over energy, so counts and shares are approximate.", "A shell's centre is the mean energy of the middle 80% of its filled states, over all its element's atoms, and its marks are the means around their 10% and 90% points. Its count includes its share of the bonds, so a formally empty shell has one too.", "Energies are from the Fermi level, and states are counted down to −12 eV, or −17 for Nd 5d. A shell may have gaps between its marks, so its centre is a mean and needn't be a level. Weight in a distant band can pull a mark far out, and the centre too.", "Densities of states are of both spins, and are converged to about 5%, except beside narrow peaks and in dips. Those at the Fermi level are averaged over about 0.1 eV, so beside a steep edge they take in its tail.", "The rest of the states lies in shells that aren't named, such as most elements' outer s, or in no orbital, as between the atoms. Most metals' empty p shells aren't projected on, so their neighbours' counts and shares take in part of that weight.", "The d shell of Nd is wide enough to take in part of the neighbours' states, so its weight in the filled states and at the Fermi level can be too high.", "These states are calculated without spin–orbit coupling, which would split Pt 5d.", "The remaining notes are on the crystal's structure and ground state.", "Nd is calculated as trivalent, with its 4f electrons held in the core, so their moment and levels are left out. Its PAW file is pslibrary's, regenerated with an added f projector that was set by agreement with VASP.", "The ground state's values with spin–orbit coupling are our DFT code's without it, plus the changes that VASP finds in r²SCAN, since our DFT code can't add it with our PAW files that hold 4f electrons in the core."], "values": {"filled_shells": {"Nd 5d": {"electrons_per_atom": 2.1, "centre_eV": -2.26, "lower_mark_eV": -4.5, "upper_mark_eV": -0.2}, "Pt 5d": {"electrons_per_atom": 9.0, "centre_eV": -3.55, "lower_mark_eV": -4.3, "upper_mark_eV": -2.7}}, "states_at_the_fermi_level_per_eV_per_atom": 0.9, "mean_states_per_eV_per_atom_in_ranges_from_the_fermi_level": {"−1.5 to 0 eV": 0.59, "−0.3 to 0 eV": 0.87, "0 to 0.3 eV": 1.0, "0 to 1.5 eV": 1.13}, "shares_at_the_fermi_level_percent": {"Nd 5d": 76, "Pt 5d": 6, "the rest": 18}, "states_at_the_fermi_level_per_eV_per_atom_of_its_element": {"Nd 5d": 1.13, "Pt 5d": 0.14}}, "structure": {"cell": {"a": 8.978, "c": 17.086}, "sites": [["Nd", "3a", 0, 0, 0], ["Nd", "6c", 0, 0, 0.1992], ["Nd", "18f", 0.012, 0.2584, 0.5919], ["Pt", "18f", 0.0178, 0.6134, 0.5706]], "relaxed_in": "r²SCAN", "starting_structure": "a calculated one from the Materials Project"}, "ground_state": {"method": "r²SCAN", "program": "our DFT code", "energy_above_hull_meV_per_atom": 10, "magnetic_order_without_4f_moments": "none"}, "notes_on_the_results": {"notes": ["Within 1.5 eV of the Fermi level the density of states, per eV and atom and averaged over about 0.1 eV, is highest (1.46) at +1.10 eV. Within 1.5 eV of the Fermi level it is lowest (0.38) at −0.70 eV."]}, "run_times": {"this_property": ["Our DFT code, r²SCAN single point with density of states (15 atoms, 5×5×5 k-mesh, 10×10×10 k-mesh for the density of states): 61 s on 16 vCPUs (AMD EPYC)."]}}